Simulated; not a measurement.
{"formula": "CoGe", "space_group": "P2_13", "property": "shifts of the vibrations at Γ with pressure", "method": {"name": "harmonic modes at Γ, from force constants by displacements in r²SCAN, in cells with 2% less and more volume, with the shape and atoms relaxed, in the same magnetic order", "program": "The DFT code, with our own scripts for the modes and their slopes", "known_error": "In our only test on a metal, Sb, the slope was nearly twice the measured one, while in 14 insulators without moments, half of 62 measured slopes, all under 10 cm⁻¹ per GPa, were met within 0.4."}, "notes": ["A Grüneisen parameter is −d ln ν/d ln V, and a slope is that times the frequency over the bulk modulus, both at zero pressure and 0 K.", "In our tests, two codes' Grüneisen parameters differed by up to 0.15 for lines above 170 cm⁻¹, and mostly by up to 0.4 for those from 90 to 150, and none under 90 was compared. For a line near 90 cm⁻¹ that pressure softens fast, they were −5.9 and −4.4.", "In our tests on 20 non-magnetic metals in r²SCAN, 1.5 times the k-points along each axis changed the highest line's Grüneisen parameter by 3% or less in 18, and by 10 and 14% in the other two.", "The magnetic order lowers the symmetry, and so splits some lines. Their means are given.", "The k-points can move a metal's low modes far: in our tests a denser mesh raised one by half in one metal, and made a large imaginary one real in another.", "The remaining notes are on the crystal's structure and ground state.", "A real form can lie above another if it is made at high pressure or temperature. DFT can also misrank two forms, as r²SCAN puts rutile above anatase, and hcp Co above bcc.", "r²SCAN puts the magnetic metals Cr, Fe and Co too low in energy beside many of their compounds, so one that has been made can seem unstable, most of all where that element is among its competing phases."], "caution": "Some of these results are doubtful; see the notes after them.", "structure": {"cell": {"a": 4.587}, "sites": [["Co", "4a", 0.1138, 0.1138, 0.1138], ["Ge", "4a", 0.4103, 0.4103, 0.4103]], "relaxed_in": "r²SCAN", "starting_structure": "a calculated one from the Materials Project"}, "values": {"highest_mode_slope_cm-1_per_GPa": 2.6, "highest_mode_gruneisen_parameter": 1.33, "least_gruneisen_parameter_of_modes_from_50_cm-1": 0.79, "modes": [{"frequency_cm-1": 143, "symmetry": "E", "allowed_in": "Raman", "gruneisen_parameter": 1.8, "slope_cm-1_per_GPa": 1.6, "kinetic_energy_and_motion": "Ge 78%, Co 22%"}, {"frequency_cm-1": 151, "symmetry": "A", "allowed_in": "Raman", "gruneisen_parameter": 2.4, "slope_cm-1_per_GPa": 2.4, "kinetic_energy_and_motion": "Co 93%; stretches Co–Ge"}, {"frequency_cm-1": 157, "symmetry": "T", "allowed_in": "Raman and infrared", "gruneisen_parameter": 1.6, "slope_cm-1_per_GPa": 1.6, "kinetic_energy_and_motion": "Ge 63%, Co 37%"}, {"frequency_cm-1": 193, "symmetry": "T", "allowed_in": "Raman and infrared", "gruneisen_parameter": 1.34, "slope_cm-1_per_GPa": 1.7, "kinetic_energy_and_motion": "Ge 61%, Co 39%"}, {"frequency_cm-1": 222, "symmetry": "A", "allowed_in": "Raman", "gruneisen_parameter": 0.79, "slope_cm-1_per_GPa": 1.1, "kinetic_energy_and_motion": "Ge 93%"}, {"frequency_cm-1": 227, "symmetry": "T", "allowed_in": "Raman and infrared", "gruneisen_parameter": 1.64, "slope_cm-1_per_GPa": 2.4, "kinetic_energy_and_motion": "Co 75%, Ge 25%; stretches Co–Ge"}, {"frequency_cm-1": 238, "symmetry": "E", "allowed_in": "Raman", "gruneisen_parameter": 1.8, "slope_cm-1_per_GPa": 2.8, "kinetic_energy_and_motion": "Co 78%, Ge 22%"}, {"frequency_cm-1": 239, "symmetry": "T", "allowed_in": "Raman and infrared", "gruneisen_parameter": 1.8, "slope_cm-1_per_GPa": 2.8, "kinetic_energy_and_motion": "Co 65%, Ge 35%; stretches Co–Ge"}, {"frequency_cm-1": 295, "symmetry": "T", "allowed_in": "Raman and infrared", "gruneisen_parameter": 1.33, "slope_cm-1_per_GPa": 2.6, "kinetic_energy_and_motion": "Ge 61%, Co 39%; stretches Co–Ge"}], "bulk_modulus_GPa": 153}, "ground_state": {"method": "r²SCAN", "program": "dft", "energy_above_hull_meV_per_atom": 84, "magnetic_order": "antiferromagnetic", "kind_of_order_is_decided_in_this_method": false}, "notes_on_the_results": {"notes": ["If it's really a metal, free electrons largely hide the infrared lines.", "A separate calculation of its harmonic spectrum, by frozen waves, found no imaginary mode at its own wavevectors.", "The remaining notes are on the crystal's structure and ground state.", "The crystal lies 84 meV per atom above another structure of this formula, one built by analogy with a form of NiGe, in space group Pnma.", "The magnetic order is undecided, since the lowest states are too close to rank with confidence. DFT often gives a metal weak moments that the real one lacks, so this one's may not be real.", "In its magnetic order, a distortion strains the crystal by up to 0.5% and shifts atoms by up to 0.02 Å, which is averaged out in the structure that is given."]}, "run_times": {"this_property": ["r²SCAN relaxation in a fixed cell, 9 runs (16 atoms, 8×8×8 k-mesh, spin-polarised): from 46 s (1 step) to 2.0 min (3 steps) on 16 vCPUs (AMD EPYC), summing to 11 min.", "r²SCAN finite-difference Γ-point phonons with their ground state, 3 runs (16 atoms, 8×8×8 k-mesh, spin-polarised): 2.9 to 3.1 h each on 16 vCPUs (AMD EPYC), summing to 9.1 h.", "Together these used 148 vCPU-hours."]}}